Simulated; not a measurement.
{"formula": "TaW3", "space_group": "P2/m", "property": "electron–phonon coupling and superconductivity", "method": {"name": "Harmonic phonons and their coupling to the electrons by linear response in r²SCAN, without spin–orbit coupling, and then the isotropic Eliashberg equations, with an assumed μ* of 0.13, the conventional value (arXiv:cond-mat/9604124), which we take at the phonons' root mean square energy", "program": "dft", "known_error": "In our tests on 39 superconductors it gave 0.3 to 5.5 times the measured transition temperature, and typically 1.3 times, on 20 its λ was typically 1.5 times the value inferred from experiment, and a few metals that hardly superconduct, or don't, got transitions of up to 12 K."}, "notes": ["The mesh of phonons stands for a supercell 11 Å wide. The electrons' smearing of 0.4 eV, with which the phonons were calculated, can hide a weak charge-density wave. For the sums over the Fermi surface, the phonons and their coupling were interpolated onto a much denser mesh.", "Spin–orbit coupling is left out, which may matter with Ta and W.", "A transition temperature of zero means that none was found down to 0.1 K."], "caution": "Some of these results are doubtful; see the notes after them.", "values": {"electron_phonon_coupling_lambda": 0.17, "lambda_by_the_element_that_moves": {"Ta": 0.04, "W": 0.13}, "three_lowest_branches_share_of_lambda_percent": 31, "most_strongly_coupled_share_of_the_zone_that_gives_half_of_lambda_percent": 36, "superconducting_temperature_K": 0.0, "superconducting_temperature_at_other_mu_star_K": {"0.10": 0, "0.16": 0}, "superconducting_temperature_anisotropic_K": 0.0, "sommerfeld_coefficient_with_phonon_enhancement_mJ_per_K2_per_mol_of_formula_units": 3.6, "states_of_both_spins_at_fermi_level_per_eV_per_atom": 0.33, "plasma_energy_eV": 6.4, "root_mean_square_fermi_speed_1e6_m_per_s": 0.88, "coupling_weighted_logarithmic_mean_phonon_energy_meV": 18, "coupling_weighted_root_mean_square_phonon_energy_meV": 20, "lambda_times_mean_square_phonon_energy_meV2": 65, "phonon_energy_below_which_half_of_lambda_lies_meV": 20, "highest_phonon_energy_meV": 28}, "structure": {"cell": {"a": 2.774, "b": 4.513, "c": 5.293, "beta": 100.1}, "sites": [["Ta", "1a", 0, 0, 0], ["W", "1g", 0.5, 0, 0.5], ["W", "2n", 0.2549, 0.5, 0.7485]], "relaxed_in": "r²SCAN", "starting_structure": "a calculated one from the Alexandria database"}, "ground_state": {"method": "r²SCAN", "program": "dft", "energy_above_hull_meV_per_atom": 19, "magnetic_order": "none"}, "notes_on_the_results": {"notes": ["With an eighth of the points on the mesh for the Fermi surface, λ comes out within 1%. The full mesh's density of states is within 3% of the converged one. The phonons' own mesh wasn't refined. At q = (0, 0, 0.5), q = (0, 0.5, 0.5), q = (0.5, 0, 0) and q = (0.5, 0.5, 0) in the reciprocal axes of the cell that is given, where a distortion would double the primitive cell, the phonons are merely interpolated, so an instability there could be missed.", "The remaining notes are on the crystal's structure and ground state.", "Another structure of this formula, one from OQMD in space group Immm, lies 14 meV per atom below the crystal."]}, "run_times": {"this_property": ["r²SCAN single point (4 atoms, 128 k-points): 3 s on 4 vCPUs (Intel Xeon).", "r²SCAN relaxation (4 atoms, 520 k-points, 5 steps): 14 s on 4 vCPUs (Intel Xeon).", "r²SCAN relaxation (4 atoms, 3,432 k-points, 5 steps): 13 s on 16 vCPUs (Intel Xeon).", "r²SCAN DFPT electron–phonon coupling with its ground state, Boltzmann resistivity and Eliashberg equations (4 atoms, 432 k-points, 16-point q-mesh, 8,192-point fine k- and q-mesh): 17 min on 60 vCPUs (Intel Xeon).", "Together these used 17 vCPU-hours."]}}